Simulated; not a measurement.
{"series": "The resistivity of foreign atoms on the Ta site of TaSi2", "what_changes": "the foreign element", "about": "These values are gathered from the members' own records, and the series may have further members that aren't given here. A pair of members is compared in the methods that have both. The methods disagree on it if two put it in opposite orders, each by more than any stated margin, and it's otherwise too close to tell if one is within that margin. Signs are counted likewise. A percentage is null where the mean size is within the margin. Agreement between methods doesn't show that they're right.", "quantities": [{"quantity": "the added resistivity in the dilute limit, in µΩ·cm per at.%, as a mean over directions", "methods_and_checks": ["The cold residual resistivity of a lone relaxed defect, by plane-wave PAW DFT, with no spin–orbit coupling. This method passed its lab check on elemental metals. The main method differed from the measured residual resistivities of 67 solutes and vacancies, in 12 elemental metals, by 30% on average, where our limit for passing is 35%. The 6 vacancies were off by a factor of 1.6 on average (5 too high), and the 12 solutes in cobalt by a factor of 1.6 on average (11 too low). The worst was a magnetic solute, too low by a factor of 4.9 in r²SCAN, but within a quarter in three other functionals. The main method differed from 6 less certain values, among them Ru's only two, by a factor of 2.3 on average. We found no measurement for Rh, Ir or a compound."], "members": [{"member": "H bound to a vacancy on the Ta site", "r²SCAN": 65.5, "PBEsol": 64.6, "RPBE": 64.0, "LAK": 63.2}, {"member": "B off the middle of the Ta site", "note": "In r²SCAN it's only metastable, since the same atoms are 0.93 eV lower as a pair: B in a hole 2.7 Å from a vacancy on the Ta site.", "r²SCAN": 62.6, "PBEsol": 61.5, "RPBE": 62.5, "LAK": 62.2}, {"member": "C bound to a vacancy on the Ta site", "r²SCAN": 65.3, "PBEsol": 64.5, "RPBE": 63.7, "LAK": 63.2}, {"member": "N bound to a vacancy on the Ta site", "note": "Another form lies within 0.04 eV, and may be the real one.", "r²SCAN": 63.8, "PBEsol": 64.1, "RPBE": 63.1, "LAK": 61.7}, {"member": "O bound to a vacancy on the Ta site", "r²SCAN": 74.6, "PBEsol": 74.6, "RPBE": 74.2, "LAK": 72.8}, {"member": "F bound to a vacancy on the Ta site", "r²SCAN": 77.5, "PBEsol": 77.0, "RPBE": 77.1, "LAK": 76.0}, {"member": "P bound to a vacancy on the Ta site", "r²SCAN": 57.2, "PBEsol": 55.9, "RPBE": 55.3, "LAK": 55.3}, {"member": "Cl bound to a vacancy on the Ta site", "r²SCAN": 65.6, "PBEsol": 64.3, "RPBE": 65.1, "LAK": 65.0}, {"member": "Ti", "r²SCAN": 6.44, "PBEsol": 6.17, "RPBE": 5.99, "LAK": 6.07}, {"member": "Co", "note": "It has a moment only in r²SCAN, and r²SCAN tends to overstate metals' moments.", "r²SCAN": 77.9, "PBEsol": 86.8, "RPBE": 87.5}, {"member": "Ni", "r²SCAN": 85.1, "PBEsol": 84.0, "RPBE": 83.4, "LAK": 82.5}, {"member": "Cu", "r²SCAN": 72.1, "PBEsol": 71.1, "RPBE": 70.4, "LAK": 69.6}, {"member": "Ge", "r²SCAN": 65.5, "PBEsol": 64.4, "RPBE": 64.1, "LAK": 64.0}, {"member": "W", "r²SCAN": 14.1, "PBEsol": 13.6, "RPBE": 14.1, "LAK": 14.5}, {"member": "Pt", "r²SCAN": 83.2, "PBEsol": 82.7, "RPBE": 84.1, "LAK": 83.1}], "agreement": {"margin": 0.1, "PBEsol against r²SCAN": {"on_each_member's_sign": {"agree": 15, "disagree": 0}, "on_each_pair's_order": {"agree": 97, "disagree": 3, "too_close_to_tell": 5}, "mean_difference": -0.078, "mean_absolute_difference_as_percent_of_the_mean_size": 2.1, "mean_absolute_difference_in_changes_between_members_as_percent_of_their_mean_size": 7.9}, "RPBE against r²SCAN": {"on_each_member's_sign": {"agree": 15, "disagree": 0}, "on_each_pair's_order": {"agree": 99, "disagree": 3, "too_close_to_tell": 3}, "mean_difference": -0.123, "mean_absolute_difference_as_percent_of_the_mean_size": 2.4, "mean_absolute_difference_in_changes_between_members_as_percent_of_their_mean_size": 9.9}, "LAK against r²SCAN": {"on_each_member's_sign": {"agree": 14, "disagree": 0}, "on_each_pair's_order": {"agree": 85, "disagree": 2, "too_close_to_tell": 4}, "mean_difference": -1.38, "mean_absolute_difference_as_percent_of_the_mean_size": 2.3, "mean_absolute_difference_in_changes_between_members_as_percent_of_their_mean_size": 5.0}}}]}